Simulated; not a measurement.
{"formula": "TiGe2O6", "space_group": "C2/c", "property": "point defect", "of": {"defect": "Nb on Ti's site"}, "method": {"name": "HSE06 supercell at one k-point, with the atoms held where r²SCAN left them after a search in PBEsol, and corrected for its size", "program": "VASP 6.6.1, with our DFT code for the band gap and the permittivities, and pydefect 0.10.1 for the correction", "known_error": "Twenty donors' levels were 0.13 eV from measured ones on average, but the eight deeper than 0.1 eV were 0.3 off and the worst 1.2."}, "notes": ["Charges from +1 to −1 were calculated, in a supercell of 72 atoms whose images lie 10.0 Å apart. There, at one mean-value k-point, away from Γ, VASP relaxed ten defect structures with PBEsol, and then, with r²SCAN, the best at each charge that the defect held. A relaxation stops, often at its first step in the second functional, once it is predicted to gain under 4 meV more in the first or 8 meV in the second, and that gain is counted. One that runs out of steps may have up to 50 meV left. The size correction (after Kumagai and Oba) uses a static permittivity of 9.3 to 13.0 by axis.", "Only the nearest neighbours are listed, so longer bonds may be left out.", "In such a compound of Ti, HSE06's gap may be too wide as well as too narrow, and the levels' depths err with it.", "The remaining notes are on the crystal's structure and ground state.", "In a wide-gap oxide of Ti, V, Nb, Ta, Mo or W, the gap in r²SCAN is typically 0 to 15% below the measured edge of absorption, by our tests."], "caution": "Some of these results are doubtful; see the notes after them.", "values": {"host_band_gap_eV": 5.13, "stable_charges": [1, 0], "transition_levels": [{"charges": "+1/0", "above_valence_band_eV": 4.24, "below_conduction_band_eV": 0.88}]}, "structure": {"cell": {"a": 9.968, "b": 8.89, "c": 5.554, "beta": 109.84}, "sites": [["Ti", "4e", 0, 0.1019, 0.25], ["Ge", "8f", 0.2049, 0.4139, 0.2571], ["O", "8f", 0.1075, 0.0681, 0.6252], ["O", "8f", 0.1346, 0.4768, 0.9442], ["O", "8f", 0.1418, 0.23, 0.2448]], "relaxed_in": "r²SCAN", "starting_structure": "a calculated one from the Alexandria database"}, "ground_state": {"method": "r²SCAN", "program": "our DFT code", "energy_above_hull_meV_per_atom": 51, "magnetic_order": "none"}, "notes_on_the_results": {"notes": ["VASP then ran HSE06 on two of the defect's structures and on the perfect cell, with the atoms held. Those are the states that were stable in r²SCAN or might become so, with any other spin that lay lowest in PBEsol but that neither of the two could hold, and the hybrid hasn't tested any other charge. The valence-band top is the perfect cell's highest level, moved by r²SCAN's step from its k-point to the true top, and the gap of 5.1 eV is HSE06's by our DFT code.", "As the Fermi level rises through the gap, the defect's charge goes from +1 to 0. (+1/0) lies 4.24 eV above the valence-band top and 0.88 eV below the conduction-band bottom. No negative state was found to be stable in the gap.", "Counting from the valence-band top, the study from r²SCAN's energies, in the same gap, has (+1/0) at 4.30 eV.", "At a charge of +1, it has 6 O at 1.88 to 2.11 Å, where Ti had 6 O at 1.82 to 2.10 Å. At a charge of 0, with one unpaired electron and 85% of the atoms' spin on one Nb, it has 6 O at 1.97 to 2.13 Å, where Ti had 6 O at 1.82 to 2.10 Å.", "Where Nb has a partly filled d or f shell, its levels are less sure, since its structures and spins come from semilocal functionals, and a hybrid too can misplace such a shell. At a charge of −1 the extra electrons spread widely from each of the search's usual starting structures that settled in PBEsol, whose conduction band lies too low. So four distorted starting structures were relaxed again at a k-point where that band lies 0.08 eV higher. The lowest structure that kept those electrons localised gave no such state back at the usual k-point, with its atoms held. A DX centre isn't ruled out."]}, "run_times": {"this_property": ["Our DFT code, r²SCAN single point (18 atoms, 36 k-points): 8 s on 4 vCPUs (AMD EPYC).", "Our DFT code, HSE06 single point with band energies (18 atoms, 30 k-points, bands at 3 k-points): 69 s on 16 vCPUs (AMD EPYC).", "Our DFT code, r²SCAN single point with band energies (18 atoms, 90 k-points, bands at 4 k-points): 14 s on 4 vCPUs (AMD EPYC).", "Our DFT code, r²SCAN DFPT Γ-point phonons, permittivity and Born charges with their ground state (18 atoms, 36 k-points, further k-points of its own for the field's response): 34 s on 16 vCPUs (AMD EPYC).", "pydefect, finite-size charge corrections, 12 runs: 2 to 4 s each on 4 vCPUs (AMD EPYC), summing to 27 s.", "Its runs, timed or not, include those on the perfect crystal, and the semilocal search for the defect's structures."]}}